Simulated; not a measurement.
{"formula": "MgGa5Al", "space_group": "P4/mmm", "property": "orbital make-up of the electronic states", "method": {"name": "r²SCAN, with Löwdin's projections of the states", "program": "our DFT code", "known_error": "In our tests on 61 crystals, our DFT code and VASP agreed within 0.05 eV on a centre and 1 point on a share nine times in ten, but another choice of orbitals often changes a share by 10 to 60% of itself, and typically moves a centre by 0.1 eV, or by 0.3 for an early metal's d and 0.7 for a metal's p."}, "notes": ["Our DFT code projects the states on free atoms' orbitals, made orthogonal by Löwdin's method, and our own script averages over energy, so counts and shares are approximate.", "A shell's centre is the mean energy of the middle 80% of its filled states, over all its element's atoms, and its marks are the means around their 10% and 90% points. Its count includes its share of the bonds, so a formally empty shell has one too.", "Energies are from the Fermi level, and states are counted down to −17 eV. A shell may have gaps between its marks, so its centre is a mean and needn't be a level. Weight in a distant band can pull a mark far out, and the centre too.", "Densities of states are of both spins, and are converged to about 5%, except beside narrow peaks and in dips. Those at the Fermi level are averaged over about 0.1 eV, so beside a steep edge they take in its tail.", "The rest of the states lies in shells that aren't named, such as most elements' outer s, or in no orbital, as between the atoms. Most metals' empty p shells aren't projected on, so their neighbours' counts and shares take in part of that weight."], "values": {"filled_shells": {"Ga 4s": {"electrons_per_atom": 1.2, "centre_eV": -5.81, "lower_mark_eV": -9.9, "upper_mark_eV": -1.3}, "Ga 4p": {"electrons_per_atom": 2.1, "centre_eV": -3.82, "lower_mark_eV": -8.7, "upper_mark_eV": -0.7}, "Al 3p": {"electrons_per_atom": 1.9, "centre_eV": -4.54, "lower_mark_eV": -9.1, "upper_mark_eV": -0.9}}, "states_at_the_fermi_level_per_eV_per_atom": 0.32, "mean_states_per_eV_per_atom_in_ranges_from_the_fermi_level": {"−1.5 to 0 eV": 0.35, "−0.3 to 0 eV": 0.34, "0 to 0.3 eV": 0.33, "0 to 1.5 eV": 0.36}, "shares_at_the_fermi_level_percent": {"Ga 4p": 60, "Ga 4s": 21, "Al 3p": 9, "the rest": 10}, "states_at_the_fermi_level_per_eV_per_atom_of_its_element": {"Ga 4s": 0.095, "Ga 4p": 0.27, "Al 3p": 0.2}}, "structure": {"cell": {"a": 4.038, "c": 7.875}, "sites": [["Mg", "1a", 0, 0, 0], ["Ga", "1c", 0.5, 0.5, 0], ["Ga", "4i", 0, 0.5, 0.2726], ["Al", "1b", 0, 0, 0.5]], "relaxed_in": "r²SCAN", "starting_structure": "a calculated one from the Alexandria database"}, "ground_state": {"method": "r²SCAN", "program": "our DFT code", "energy_above_hull_meV_per_atom": 100, "magnetic_order": "none"}, "notes_on_the_results": {"notes": ["Within 1.5 eV of the Fermi level the density of states, per eV and atom and averaged over about 0.1 eV, is highest (0.41) at +1.20 eV. Within 1.5 eV of the Fermi level it is lowest (0.32) at −1.45 eV."]}, "run_times": {"this_property": ["Our DFT code, r²SCAN single point with density of states (7 atoms, 405 k-points, 2,304-point k-mesh for the density of states): 36 s on 4 vCPUs (Intel Xeon)."]}}